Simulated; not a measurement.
{"formula": "NH6PO4", "space_group": "I-42d", "property": "Seebeck coefficient against doping and temperature", "of": {"carriers": "electrons"}, "method": {"name": "Boltzmann equation at a constant relaxation time, on HSE06's bands with spin–orbit coupling, as our own script fitted them to its levels and r²SCAN's", "program": "The DFT code and BoltzTraP2 26.3.1", "known_error": "In our only tests with gaps over 1 eV in r²SCAN, on three oxides and TiCoSb, whose gaps reach 2.2 eV, it fell short of all 14 measured coefficients, typically by a third."}, "notes": ["BoltzTraP2 interpolated the bands from 63 k-points that symmetry leaves distinct, and misses further points near the edges by about 2 meV.", "Each mass is that of one parabolic band with as many electrons and the same conductivity or Seebeck coefficient.", "The values without an axis are for grains of all orientations side by side.", "While one sign of carrier conducts, the coefficient depends on how the relaxation time changes with energy, and not on its length. The second set of values has scattering in proportion to the density of states, which in doped crystals missed measurements by more, nearly always falling short, and sometimes had the wrong sign.", "The highest power factor is sought among the dopings of 10¹⁷ to 10²¹ per cm³ that give the coefficient the carriers' own sign, and leave the Fermi level within 0.5 eV of the gap.", "Doping only moves the Fermi level in the static crystal's bands, which is crude at 10²¹ per cm³. Phonon drag and polarons are left out, and whether the crystal can be so doped or so heated isn't calculated.", "The remaining notes are on the crystal's structure and ground state.", "The gap in r²SCAN is typically 20 to 30% too narrow, by our tests."], "caution": "Some of these results are doubtful; see the notes after them.", "structure": {"cell": {"a": 7.371, "c": 7.633}, "sites": [["N", "4a", 0, 0, 0], ["H", "8d", 0.3551, 0.25, 0.125], ["H", "16e", 0.0185, 0.6136, 0.3264], ["P", "4b", 0, 0, 0.5], ["O", "16e", 0.0881, 0.6493, 0.8632]], "relaxed_in": "r²SCAN", "starting_structure": "a calculated one from the Materials Project"}, "values": {"net_doping_per_cm3": [1e+18, 1e+19, 1e+20, 1e+21], "seebeck_coefficient_microvolt_per_K": {"300 K": [-409, -218, -71, null], "600 K": [-499, -303, -127, null], "900 K": [-551, -354, -169, null]}, "seebeck_coefficient_with_scattering_by_density_of_states_microvolt_per_K": {"300 K": [-360, -175, -48, null], "600 K": [-451, -257, -93, null], "900 K": [-504, -307, -128, null]}, "seebeck_coefficient_by_axis_microvolt_per_K": {"a": {"300 K": [-409, -218, -71, null], "600 K": [-499, -303, -127, null], "900 K": [-551, -354, -169, null]}, "c": {"300 K": [-409, -217, -71, null], "600 K": [-499, -303, -127, null], "900 K": [-551, -354, -169, null]}}, "conductivity_over_relaxation_time_1e18_per_ohm_m_s": {"300 K": [0.054, 0.54, 5.2, null], "600 K": [0.053, 0.53, 5.2, null], "900 K": [0.052, 0.52, 5.1, null]}, "conductivity_over_relaxation_time_by_axis_1e18_per_ohm_m_s": {"a": {"300 K": [0.055, 0.55, 5.3, null], "600 K": [0.054, 0.54, 5.3, null], "900 K": [0.053, 0.53, 5.2, null]}, "c": {"300 K": [0.052, 0.52, 5.1, null], "600 K": [0.051, 0.51, 5.0, null], "900 K": [0.05, 0.5, 4.9, null]}}, "fermi_level_above_the_conduction_band_bottom_eV": {"300 K": [-0.06, 0.01, 0.15, null], "600 K": [-0.17, -0.04, 0.13, null], "900 K": [-0.3, -0.12, 0.1, null]}, "conductivity_mass_in_electron_masses": {"300 K": [0.52, 0.52, 0.54, null], "600 K": [0.53, 0.53, 0.54, null], "900 K": [0.54, 0.54, 0.55, null]}, "seebeck_mass_in_electron_masses": {"300 K": [0.52, 0.52, 0.52, null], "600 K": [0.52, 0.52, 0.52, null], "900 K": [0.52, 0.52, 0.52, null]}, "highest_power_factor_over_relaxation_time_1e10_W_per_m_K2_s": {"300 K": 3.0, "600 K": 8.4, "900 K": 15}, "doping_at_that_power_factor_per_cm3": {"300 K": 3e+19, "600 K": 9e+19, "900 K": 2e+20}, "seebeck_coefficient_at_that_power_factor_microvolt_per_K": {"300 K": -129, "600 K": -132, "900 K": -137}, "gap_of_these_bands_eV": 7.41}, "ground_state": {"method": "r²SCAN", "program": "dft", "energy_above_hull_meV_per_atom": 6, "magnetic_order": "none"}, "notes_on_the_results": {"notes": ["The bands are r²SCAN's, corrected by a fit to HSE06's own levels at 42 k-points. Near the edges the fit misses a point that is left out of it by about 2 meV, on average.", "The bands have a gap of 7.41 eV, against a gap of 6.22 eV in r²SCAN with spin–orbit coupling.", "Within 0.3 eV of their bottom, the conduction bands have minima at Γ (one valley).", "A null Seebeck coefficient at one doping is where the Fermi level would lie over 0.5 eV beyond the gap, which wasn't calculated.", "The remaining notes are on the crystal's structure and ground state.", "The crystal lies 6 meV per atom above another structure of this formula, one from the Materials Project in space group Fdd2, made of separate H₂PO₄ and NH₄ groups."]}, "run_times": {"this_property": ["r²SCAN+SOC single point with band energies, 5 runs (24 atoms, 45 k-points): from 6 s (bands at 6 k-points) to 22 s (bands at 52 k-points) on 16 vCPUs (AMD EPYC), summing to 65 s.", "Gaussian-process model of a hybrid's correction to the bands, 3 runs: 1 to 2 s each on 4 vCPUs (AMD EPYC), summing to 4 s.", "HSE06+SOC single point with band energies, 2 runs (24 atoms, 3×3×3 k-mesh, light settings): 1.9 min (bands at 16 k-points) and 2.4 min (bands at 20 k-points) on 16 vCPUs (AMD EPYC).", "BoltzTraP2, band interpolation and Boltzmann transport (24 atoms, 18 bands, 63 irreducible k-points): 8 s on 4 vCPUs (AMD EPYC).", "BoltzTraP2, band interpolation and search for valleys (24 atoms, 18 bands, 63 irreducible k-points): 3 s on 4 vCPUs (AMD EPYC).", "Together these used 87 vCPU-minutes."]}}